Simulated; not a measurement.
{"series": "Pt in the voids of amorphous Ta–N", "what_changes": "the share of N", "about": "These values are gathered from the members' own records, and the series may have further members that aren't given here. A pair of members is compared in the methods that have both. The methods disagree on it if two put it in opposite orders, each by more than any stated margin, and it's otherwise too close to tell if one is within that margin. Signs are counted likewise. A percentage is null where the mean size is within the margin. Agreement between methods doesn't show that they're right.", "quantities": [{"quantity": "the mean solution energy of an extra atom that was put into a void, against its element, in eV", "methods_and_checks": ["Plane-wave PAW DFT, on paths that a learned potential proposed, in cells of 100 to 120 atoms that learned potentials quenched. The other methods are single points on them, and PBEsol's and RPBE's are scaled to their own volumes. This missed its check. It rests on three loose measurements of Cu's activation energy, with a mark of 25% on average. The last probably includes the energy of solution, and our mean top over the element is 58% under it. We found no value that we could use for amorphous Ta–N, Ta–Si–N, Ti–Si–N, W–N or a carbide. In 32 scored cases in metallic glasses the same barrier was on average 53% off, and too low in all. So these single hops' barriers and rates shouldn't be taken for those of long-range diffusion. No solution energy was checked. Sites differ, so in nitrides and carbides a case's mean solution energy has a standard error of about 0.24 eV (34% of its typical size), and its mean barrier one of 0.23 eV (18%). In other hosts those are 0.16 eV (26%) and 0.18 eV (16%)."], "members": [{"member": "amorphous Ta₄N", "note": "In 1 of 6 places it took a host atom's site. Its record has doubts on 1 of 6 places.", "r²SCAN": -1.93, "PBEsol": -1.82, "RPBE": -1.75}, {"member": "amorphous Ta₂N", "note": "In 2 of 6 places it took a host atom's site. Its record has doubts on 2 of 6 places.", "r²SCAN": -0.84, "PBEsol": -0.83, "RPBE": -0.74}, {"member": "amorphous TaN", "note": "In 1 of 6 places it took a host atom's site. Its record has doubts on 2 of 6 places.", "PBEsol": 0.01, "RPBE": 0.24}, {"member": "amorphous Ta₄N₅", "note": "Its record has doubts on 3 of 6 places.", "r²SCAN": 0.25, "PBEsol": 0.2, "RPBE": 0.44}]}, {"quantity": "the mean barrier of the lowest single hop that was found from where it came to rest, in eV", "methods_and_checks": ["Plane-wave PAW DFT, on paths that a learned potential proposed, in cells of 100 to 120 atoms that learned potentials quenched. The other methods are single points on them, and PBEsol's and RPBE's are scaled to their own volumes. This missed its check. It rests on three loose measurements of Cu's activation energy, with a mark of 25% on average. The last probably includes the energy of solution, and our mean top over the element is 58% under it. We found no value that we could use for amorphous Ta–N, Ta–Si–N, Ti–Si–N, W–N or a carbide. In 32 scored cases in metallic glasses the same barrier was on average 53% off, and too low in all. So these single hops' barriers and rates shouldn't be taken for those of long-range diffusion. No solution energy was checked. Sites differ, so in nitrides and carbides a case's mean solution energy has a standard error of about 0.24 eV (34% of its typical size), and its mean barrier one of 0.23 eV (18%). In other hosts those are 0.16 eV (26%) and 0.18 eV (16%)."], "members": [{"member": "amorphous Ta₄N", "note": "In 1 of 6 places it took a host atom's site. Its record has doubts on 1 of 6 places.", "r²SCAN": 2.64, "PBEsol": 2.59, "RPBE": 2.46}, {"member": "amorphous Ta₂N", "note": "In 2 of 6 places it took a host atom's site. Its record has doubts on 2 of 6 places.", "r²SCAN": 1.9, "PBEsol": 1.88, "RPBE": 1.74}, {"member": "amorphous TaN", "note": "In 1 of 6 places it took a host atom's site. Its record has doubts on 2 of 6 places.", "r²SCAN": 2.2, "PBEsol": 2.28, "RPBE": 2.04}, {"member": "amorphous Ta₄N₅", "note": "Its record has doubts on 3 of 6 places.", "r²SCAN": 1.72, "PBEsol": 1.46, "RPBE": 1.55}], "agreement": {"margin": 0.05, "all methods": {"on_each_member's_sign": {"agree": 4, "disagree": 0}, "on_each_pair's_order": {"agree": 6, "disagree": 0}}, "PBEsol against r²SCAN": {"on_each_member's_sign": {"agree": 4, "disagree": 0}, "on_each_pair's_order": {"agree": 6, "disagree": 0}, "mean_difference": -0.0625, "mean_absolute_difference_as_percent_of_the_mean_size": 4.8, "mean_absolute_difference_in_changes_between_members_as_percent_of_their_mean_size": 34.3}, "RPBE against r²SCAN": {"on_each_member's_sign": {"agree": 4, "disagree": 0}, "on_each_pair's_order": {"agree": 6, "disagree": 0}, "mean_difference": -0.168, "mean_absolute_difference_as_percent_of_the_mean_size": 7.9, "mean_absolute_difference_in_changes_between_members_as_percent_of_their_mean_size": 2.3}}}, {"quantity": "the mean energy at that hop's top, against the guest's element, in eV", "methods_and_checks": ["Plane-wave PAW DFT, on paths that a learned potential proposed, in cells of 100 to 120 atoms that learned potentials quenched. The other methods are single points on them, and PBEsol's and RPBE's are scaled to their own volumes. This missed its check. It rests on three loose measurements of Cu's activation energy, with a mark of 25% on average. The last probably includes the energy of solution, and our mean top over the element is 58% under it. We found no value that we could use for amorphous Ta–N, Ta–Si–N, Ti–Si–N, W–N or a carbide. In 32 scored cases in metallic glasses the same barrier was on average 53% off, and too low in all. So these single hops' barriers and rates shouldn't be taken for those of long-range diffusion. No solution energy was checked. Sites differ, so in nitrides and carbides a case's mean solution energy has a standard error of about 0.24 eV (34% of its typical size), and its mean barrier one of 0.23 eV (18%). In other hosts those are 0.16 eV (26%) and 0.18 eV (16%)."], "members": [{"member": "amorphous Ta₄N", "note": "In 1 of 6 places it took a host atom's site. Its record has doubts on 1 of 6 places.", "r²SCAN": 0.71, "PBEsol": 0.77, "RPBE": 0.71}, {"member": "amorphous Ta₂N", "note": "In 2 of 6 places it took a host atom's site. Its record has doubts on 2 of 6 places.", "PBEsol": 1.05, "RPBE": 1.0}, {"member": "amorphous TaN", "note": "In 1 of 6 places it took a host atom's site. Its record has doubts on 2 of 6 places.", "r²SCAN": 2.35, "PBEsol": 2.29, "RPBE": 2.28}, {"member": "amorphous Ta₄N₅", "note": "Its record has doubts on 3 of 6 places.", "r²SCAN": 1.97, "PBEsol": 1.65, "RPBE": 1.99}]}]}